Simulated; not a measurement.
{"formula": "MnPdAu2", "space_group": "P4/mmm", "property": "magnetic ground state among collinear orders", "method": {"name": "r²SCAN", "program": "dft", "known_error": "On metals of V to Ni other than oxides and halides in our tests, it told rightly whether a magnet has a net moment or is an antiferromagnet in 82 of 96, made strong magnets' net moments 14% too large on average, and gave moments to 13 of 22 that have no magnetic order. Its competing phases and elements may have used any of our builds. Put on one zero, their energies agreed within 0.13 meV per atom in nine of ten, but about one magnetic run in fifty ended in another state."}, "notes": ["The moments are spins alone, and a site's is that within a sphere whose radius is about 0.4 of its atom's shortest bond.", "The values with spin–orbit coupling rest on a further run, with no atom moved and the spins started along c. All the others leave it out.", "The polarisation is averaged over about 0.1 eV.", "Moments that are too large can reverse the polarisation's sign, as they do in iron.", "In our tests r²SCAN made most magnetic metals' net moments too large, a few by over half. A weak moment can be several times too large, and even a large one may not be real."], "caution": "Some of these results are doubtful; see the notes after them.", "structure": {"cell": {"a": 3.409, "c": 5.63}, "sites": [["Mn", "1a", 0, 0, 0], ["Pd", "1b", 0, 0, 0.5], ["Au", "2h", 0.5, 0.5, 0.2463]], "relaxed_in": "r²SCAN", "starting_structure": "a calculated one from the Alexandria database"}, "values": {"magnetic_order": "ferromagnetic", "kind_of_order_is_decided_in_this_method": true, "net_moment_μB_per_formula_unit": 4.45, "magnetisation_T": 0.79, "site_moments_μB": {"Mn": 4.22, "Pd": 0.04, "Au": 0.07}, "spin_polarisation_at_fermi_level_percent": 2, "with_spin_orbit": {"sizes_of_spin_moments_μB": {"Mn": 4.21}, "net_spin_moment_μB_per_formula_unit": 4.42}, "without_it_on_the_same_k_points": {"sizes_of_spin_moments_μB": {"Mn": 4.22}, "net_spin_moment_μB_per_formula_unit": 4.44}, "list_of_orders": [{"order": "parallel spins", "energy_meV_per_magnetic_atom": 0}, {"order": "spins opposed in none of the Mn–Mn pairs at 3.42 Å and all at 5.61 Å", "energy_meV_per_magnetic_atom": 2.6}, {"order": "spins opposed in 1/4 of the Mn–Mn pairs at 3.42 Å and none at 5.61 Å", "energy_meV_per_magnetic_atom": 53}, {"order": "spins opposed in half of the Mn–Mn pairs at 3.42 Å and none at 5.61 Å", "energy_meV_per_magnetic_atom": 77}, {"order": "spins opposed in all of the Mn–Mn pairs at 3.42 Å and all at 5.61 Å", "energy_meV_per_magnetic_atom": 136}]}, "ground_state": {"method": "r²SCAN", "program": "dft", "energy_above_hull_meV_per_atom": 51}, "notes_on_the_results": {"notes": ["By their coarse meshes of k-points, the list's energies can be several meV off.", "The crystal lies 51 meV per atom above another structure of this formula, one from OQMD in space group I-4m2.", "This is the lowest state found from seven collinear starts. The list's distances and energies, per Mn, are from rougher runs with fewer k-points, on the structure relaxed from parallel spins. With the full k-points, and relaxed only where that promised a gain, the best other state lies 6.9 meV per Mn higher. The list leaves out further states, from +103 up."]}}